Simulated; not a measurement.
{"formula": "V2NiGe", "space_group": "P2_1/m", "property": "plasma frequency and Fermi velocity", "method": {"name": "r²SCAN", "program": "The DFT code and BoltzTraP2 26.3.1", "known_error": "In our tests on 28 metals, its plasma frequencies missed the measured ones by 13% in the median and were mostly too high, most of all in the magnets Fe and FeSn, at 1.7 and 2.6 times the measured."}, "notes": ["BoltzTraP2 interpolated the bands from 736 irreducible k-points. The sums over the Fermi surface are at 300 K, without spin–orbit coupling. The plasma frequency is Drude's, unscreened. All electrons are taken to have one mean free path λ, which isn't calculated. Correlations that make electrons heavier are left out.", "These are the figures of the magnetic order that is given, and can change much with that order.", "The remaining notes are on the crystal's structure and ground state.", "r²SCAN can give a metal moments that are too large, or that the real one lacks, and can choose the wrong order."], "caution": "The crystal's structure or ground state is in some doubt; see the notes after the results.", "values": {"plasma_frequency_eV": 2.69, "rms_fermi_velocity_1e5_m_per_s": 2.48, "resistivity_times_mean_free_path_1e-16_ohm_m2": 18.8, "lowest_plasma_frequency_eV": 1.87, "highest_plasma_frequency_eV": 3.35, "resistivity_times_mean_free_path_along_best_axis_1e-16_ohm_m2": 13.1, "resistivity_times_mean_free_path_along_worst_axis_1e-16_ohm_m2": 38.8}, "structure": {"cell": {"a": 5.176, "b": 4.164, "c": 5.191, "beta": 114.54}, "sites": [["V", "2e", 0.1288, 0.25, 0.3536], ["V", "2e", 0.6353, 0.25, 0.3534], ["Ni", "2e", 0.1754, 0.25, 0.8562], ["Ge", "2e", 0.6765, 0.25, 0.8556]], "relaxed_in": "r²SCAN", "starting_structure": "a calculated one from the Alexandria database"}, "ground_state": {"method": "r²SCAN", "program": "dft", "energy_above_hull_meV_per_atom": 36, "magnetic_order": "antiferromagnetic", "kind_of_order_is_decided_in_this_method": false}, "notes_on_the_results": {"notes": ["The plasma frequency is 3.35 eV along b, 2.66 at 15° from a and 1.87 at 15° from the normal to the ab plane, with a root mean square of 2.69. On their own k-mesh, these sums have 0.57 states per eV and atom at the Fermi level.", "The resistivity times λ is 13.1 × 10⁻¹⁶ Ω m² along b, 17.4 at 7° from a and 38.8 at 7° from the normal to the ab plane, with a harmonic mean of 18.8.", "The remaining notes are on the crystal's structure and ground state.", "The magnetic order is undecided, since the lowest states are too close to rank with confidence."]}, "run_times": {"this_property": ["r²SCAN single point with band energies, 6 runs (16 atoms, 432 k-points, spin-polarised): from 33 s (bands at 116 k-points) to 2.4 min (bands at 368 k-points) on 16 vCPUs, summing to 6.6 min.", "BoltzTraP2, band interpolation and Boltzmann transport, 3 runs (16 atoms, 22 bands): from 5 s (116 irreducible k-points) to 9 s (736 irreducible k-points) on 4 vCPUs (Intel Xeon), summing to 20 s.", "Together these used 1.8 vCPU-hours."]}}